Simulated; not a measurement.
{"formula": "Tl2ScInI6", "space_group": "R3", "property": "relaxed structure and formation energy", "method": {"name": "r²SCAN+rVV10", "program": "our DFT code"}, "notes": ["A learned potential took the relaxation's first steps, and DFT finished it. No distortion of lower symmetry was looked for, except any that an order of spins or orbitals brings, so the crystal may be unstable against one.", "The values with spin–orbit coupling rest on a further run, with no atom moved. All the others leave it out. In our tests on six compounds, our DFT code and VASP differed by 0.01 eV per atom on average in the coupling's effect on the formation energy.", "The hull is built from a list of measured and predicted phases of these elements, in the same method. Most of those were relaxed by a learned potential and then loosely by DFT, which in a few left the potential's cell as it was.", "In our tests the cohesive energies of 22 transition metals missed by 0.4 eV per atom on average, and a compound carries its elements' errors in proportion.", "Without spin–orbit coupling, which lowers free atoms of Tl, Pb, Bi and Po, the cohesive energy is too high.", "A label such as Tl1 counts that element's sites, in the structure's order.", "Our list of phases has no other structure of this formula, so none was compared.", "The gap of a halide in r²SCAN+rVV10 is typically 25 to 35% too narrow, by our tests."], "structure": {"cell": {"a": 8.499, "c": 20.13}, "sites": [["Tl", "3a", 0, 0, 0], ["Tl", "3a", 0, 0, 0.4773], ["Sc", "3a", 0, 0, 0.6948], ["In", "3a", 0, 0, 0.2034], ["I", "9b", 0.0314, 0.4143, 0.4418], ["I", "9b", 0.0725, 0.6929, 0.2759]], "relaxed_in": "r²SCAN+rVV10", "before_relaxation": {"source": "a calculated one from the Alexandria database", "space_group": "R3", "cell": {"a": 8.496, "c": 21.75}, "sites": [["Tl", "3a", 0, 0, 0], ["Tl", "3a", 0, 0, 0.4882], ["Sc", "3a", 0, 0, 0.6908], ["In", "3a", 0, 0, 0.1981], ["I", "9b", 0.0302, 0.4102, 0.4322], ["I", "9b", 0.0741, 0.698, 0.2764]]}}, "values": {"formation_energy_eV_per_atom": -0.915, "energy_above_hull_meV_per_atom": 56, "cohesive_energy_eV_per_atom": 2.94, "band_gap_eV": 1.89, "gap_is_direct": false, "least_direct_gap_eV": 1.96, "density_g_per_cm3": 5.26, "volume_Å3_per_atom": 41.97, "magnetic_order": "none", "formation_energy_with_spin_orbit_eV_per_atom": -0.869, "band_gap_with_spin_orbit_eV": 1.84, "least_direct_gap_with_spin_orbit_eV": 1.87, "dimensions_of_bonding": 3, "is_polar": true, "nearest_neighbours_Å": {"Sc–I": 2.88, "In–I": 3.31, "Tl–I": 3.47}, "neighbours": {"Tl1": "6 I (3 at 3.47 and 3 at 3.57 Å)", "Tl2": "6 I (3 at 3.47 and 3 at 3.54 Å)", "Sc": "6 I (3 at 2.88 and 3 at 2.90 Å) [ScI₆ octahedron]", "In": "6 I (3 at 3.31 and 3 at 3.41 Å) [InI₆ octahedron, angles 82 to 102°]", "I1": "1 Sc at 2.88 Å, 1 In at 3.41 Å and 2 Tl at 3.47 and 3.57 Å", "I2": "1 Sc at 2.90 Å, 1 In at 3.31 Å and 2 Tl at 3.47 and 3.54 Å"}, "lowest_mixture_of_other_formulas": [{"formula": "Tl3ScI6", "space_group": "P2_1/c", "share_of_atoms": 0.667, "formation_energy_eV_per_atom": -1.013, "structure_is_by_analogy": true}, {"formula": "InI", "space_group": "Cmcm", "share_of_atoms": 0.2, "formation_energy_eV_per_atom": -0.522, "structure_is_from": "the Materials Project"}, {"formula": "ScI3", "space_group": "R-3", "share_of_atoms": 0.133, "formation_energy_eV_per_atom": -1.437, "structure_is_by_analogy": true}], "energy_above_that_mixture_meV_per_atom": 56}, "notes_on_the_results": {"notes": ["Through its 6 I, Tl1 shares a face with 1 In, edges with 3 Sc, and corners with 6 Tl (Tl–I–Tl 108 to 125°) and 3 In. Through its 6 I, Tl2 shares a face with 1 Sc, edges with 3 In, and corners with 6 Tl (Tl–I–Tl 108 to 125°) and 3 Sc. Through its 6 I, Sc shares a face with 1 Tl, edges with 3 Tl, and corners with 3 Tl and 6 In. Through its 6 I, In shares a face with 1 Tl, edges with 3 Tl, and corners with 3 Tl and 6 Sc.", "The formation energy is relative to hcp Tl, hcp Sc (ferromagnetic in r²SCAN+rVV10, unlike the real metal; the moments lower that metal by about 40 meV per Sc atom), fcc In and solid I₂.", "No moments survive from a start with parallel spins.", "The band gap is indirect, from the zone-boundary point k = (0, 0, 1.5) to the zone-boundary point k = (0.5, 0, 0.5). The least direct gap lies at the zone-boundary point k = (0.5, 0, 0.5). Here k is in the reciprocal axes of the conventional cell."], "on_the_method": {"known_error": "On compounds with a large volume per atom in our tests, it missed measured formation enthalpies by 0.06 eV per atom and volumes by 1.7% on average. Its competing phases and elements may have used any of our builds. Put on one zero, their energies agreed within 0.13 meV per atom in nine of ten, but about one magnetic run in fifty ended in another state."}}, "run_times": {"relaxation_and_ground_state": ["The learned potential PET-MAD, first guess at the structure, which DFT may not use (10 atoms): 15 s on 4 vCPUs (AMD EPYC).", "Our DFT code, r²SCAN+rVV10 single point, 2 runs (10 atoms): 13 s (16 k-points) and 49 s (3×3×3 k-mesh, spin-polarised) on 4 vCPUs (Intel Xeon).", "Our DFT code, r²SCAN+rVV10 relaxation, 2 runs (10 atoms): 12 s (98 k-points, 2 steps) and 13 s (3×3×3 k-mesh, 7 steps) on 16 vCPUs (Intel Xeon).", "Our DFT code, r²SCAN+rVV10 single point with band energies, 2 runs (10 atoms, 3×3×3 k-mesh): 8 s (bands at 44 k-points) and 10 s (bands at 34 k-points) on 16 vCPUs.", "Our DFT code, r²SCAN+rVV10+SOC single point with band energies (10 atoms, 16 k-points, bands at 8 k-points): 10 s on 16 vCPUs (Intel Xeon).", "Together these used 19 vCPU-minutes."]}}